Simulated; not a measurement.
{"series": "Ir(hfac)(CO)2* + H* → Ir(CO)2* + Hhfac* (Hhfac is hexafluoroacetylacetone (enol), C5H2O2F6) (hfac is hexafluoroacetylacetonate, C5HO2F6), on the clean faces of conductors", "what_changes": "the face", "about": "These values are gathered from the members' own records, and the series may have further members that aren't given here. A pair of members is compared in the methods that have both. The methods disagree on it if two put it in opposite orders, each by more than any stated margin, and it's otherwise too close to tell if one is within that margin. Signs are counted likewise. A percentage is null where the mean size is within the margin. Agreement between methods doesn't show that they're right.", "quantities": [{"quantity": "the reaction's energy, in eV", "methods_and_checks": ["Plane-wave PAW DFT. rev-vdW-DF2 made the structures and vibrations, from starts that learned potentials proposed, and r²SCAN+rVV10, optB88-vdW and RPBE are single points on those structures. optB88-vdW is close kin to rev-vdW-DF2, so their agreement shows little, and RPBE has no dispersion, so it binds large fragments too weakly. A star marks what is adsorbed. Each fragment is alone in its cell on a clean face, where a film that grows is crowded and rough. Energies are electronic, with no zero-point energy unless they say so. Against 9 binding energies of H, O and small molecules on Ru, Rh and Ir, derived from measurements, the mean absolute error was 0.33 eV (29% of the mean size) in rev-vdW-DF2, 0.49 (43%) in r²SCAN+rVV10, 0.33 (29%) in optB88-vdW and 0.29 (25%) in RPBE. In rev-vdW-DF2, all of them were too strong. RPBE's error is mostly that of NH₃ and two alkanes, which it binds too weakly or not at all. In rev-vdW-DF2, 7 differences between them of over 0.2 eV (0.61 on average) were 25% off, and 100% had the right sign. So rev-vdW-DF2 missed our pass mark (0.2 eV and 25%, with differences under 50% off and 85% right in sign). Trends between faces are barely tested. No measured case had a halogen, a precursor or a large ligand, or was on Mo or a compound. In all 26 whole reactions that were checked against tabulated enthalpies (of metal halides, carbonyls and RuO₄), all four methods put the way from the gaseous precursor to the film too far uphill, by a mean 1.6 to 1.9 eV a molecule (47% to 57% of the mean size). Their spread doesn't show this error, and how it's shared among the steps is unknown."], "members": [{"member": "Ir(100)", "r²SCAN+rVV10": -0.59, "optB88-vdW": -0.53, "RPBE": -0.65}, {"member": "Ir(111)", "rev-vdW-DF2": 0.12, "r²SCAN+rVV10": 0.15, "optB88-vdW": 0.16, "RPBE": -0.17}, {"member": "Ir(211)", "rev-vdW-DF2": -0.38, "r²SCAN+rVV10": -0.37, "optB88-vdW": -0.34, "RPBE": -0.63}]}, {"quantity": "the barrier, as the rise from the reactants to the highest of them, the top and the products, in eV", "methods_and_checks": ["Plane-wave PAW DFT. rev-vdW-DF2 made the structures and vibrations, from starts that learned potentials proposed, and r²SCAN+rVV10, optB88-vdW and RPBE are single points on those structures. optB88-vdW is close kin to rev-vdW-DF2, so their agreement shows little, and RPBE has no dispersion, so it binds large fragments too weakly. A star marks what is adsorbed. Each fragment is alone in its cell on a clean face, where a film that grows is crowded and rough. Energies are electronic, with no zero-point energy unless they say so. Against 15 barriers of small molecules on Ru, Rh, Ir and NiAl, derived from measurements (three are those of functionals that match molecular beams, one of them RPBE), the mean absolute error was 0.41 eV (46% of the mean size) in rev-vdW-DF2, 0.50 (55%) in r²SCAN+rVV10, 0.35 (39%) in optB88-vdW and 0.16 (18%) in RPBE. On average rev-vdW-DF2 put the 7 from the gas 0.56 eV (77%) too low, the 5 splittings on the surface 0.29 eV (31%) too low and the 3 recombinations 0.28 eV (22%) too high. In rev-vdW-DF2, 29 differences between them of over 0.2 eV (0.87 on average) were 58% off, and 86% had the right sign. So rev-vdW-DF2 missed our pass mark (0.2 eV and 25%, with differences under 50% off and 85% right in sign). RPBE met it. Trends between faces are barely tested. No measured case had a halogen, a precursor or a large ligand, or was on Mo or a silicide. In all 26 whole reactions that were checked against tabulated enthalpies (of metal halides, carbonyls and RuO₄), all four methods put the way from the gaseous precursor to the film too far uphill, by a mean 1.6 to 1.9 eV a molecule (47% to 57% of the mean size). Their spread doesn't show this error, and how it's shared among the steps is unknown."], "members": [{"member": "Ir(100)", "r²SCAN+rVV10": 0.92, "RPBE": 0.87}, {"member": "Ir(111)", "rev-vdW-DF2": 1.01, "r²SCAN+rVV10": 1.12, "optB88-vdW": 1.05, "RPBE": 1.14}, {"member": "Ir(211)", "note": "On the lowest proposed path DFT couldn't converge this step's saddle, so the barrier is only an estimate, which may be too high or too low. ", "rev-vdW-DF2": 1.29, "r²SCAN+rVV10": 1.4, "optB88-vdW": 1.28, "RPBE": 1.22}]}]}